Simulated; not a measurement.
{"material": "amorphous SiO₂/largely crystalline HfO₂ with an oxide layer of 75% La and 25% B", "family": "dipole layers between amorphous silica and largely crystalline hafnia", "design": {"dopant": "B", "codopant": "La", "share": 75}, "added_cations_1e14_per_cm2": {"B": 1.81, "La": 5.44}, "method": "Learned potentials made this structure. NEP89 quenched the two films, and PET-MAD relaxed them, and then, with every mass set to 25 u, melted the middle of the stack at 5000 K, held it at 3200 K for 4.5 ps, cooled it to 1400 K in 9 ps and then to 100 K, and relaxed it. r²SCAN at 500 eV (PAW, Γ point, dipole correction) then relaxed it for up to 12 steps, towards 0.12 eV/Å. Atoms tagged 0 stayed where the potentials put them, and those tagged 2 moved as one body. The undoped stacks' and crystalline oxides' values were calculated beforehand in the DFT code, with the same PAW files. A threshold shift is the vacuum step of a blank, which is the same stack with a layer of HfO₂, less this stack's.", "check_against_measurements": "This method missed its check: for six elements, differences between mean shifts were 0.32 V off, where 0.25 was allowed and predicting no change gives 0.44. That supports a large change's direction, and not its size. The other quantities are unchecked.", "limits": "There is no silicon channel, gate metal or fixed charge, and the layer was put at the interface by hand. The potentials have no explicit long-range electrostatics. PET-MAD's energies favour large dipoles more than r²SCAN's do, so it probably exaggerates differences between layers. The slab's free faces can set its gap. The melt's height is fixed by an assumed volume for each oxide, which the added thickness mostly repeats.", "note": "This is one small glass. Its step scatters from glass to glass by 0.6 to 1.2 V, depending on the layer, so only the mean of many is a prediction. A state's shares are as the DFT code divides it among the atoms, and another division would give other shares.", "zero_of_the_shifts": "The blank only adds HfO₂ to HfO₂, which should shift nothing, yet its vacuum step lies 0.26 ± 0.05 V from that of the stack with no layer, for an unknown cause. So the zero of these shifts is unsure by about that much, and those from the blank were mostly more negative than the measured ones.", "threshold_shift_of_all_cells_V": {"mean": -0.609, "standard_error": 0.068, "cells": 127, "mean_from_the_stack_with_no_layer": -0.345}, "r2SCAN": {"vacuum_step_hafnia_less_silica_eV": -0.694, "slab_gap_eV": 3.647, "highest_filled_state_shares": {"Si": 0.0, "O": 0.94, "Hf": 0.05, "La": 0.0, "B": 0.0}, "lowest_empty_state_shares": {"Si": 0.0, "O": 0.48, "Hf": 0.48, "La": 0.04, "B": 0.0}, "threshold_shift_V": -0.466, "largest_force_left_eV_per_angstrom": 0.234, "dopants": {"B": {"effective_coordination_number": 2.94, "oxygen_bond_angstrom": 1.368, "share_of_its_oxygens_on_Si": 0.17, "share_of_its_oxygens_on_Hf": 0.5}, "La": {"effective_coordination_number": 5.22, "oxygen_bond_angstrom": 2.422, "share_of_its_oxygens_on_Si": 0.36, "share_of_its_oxygens_on_Hf": 0.79}}, "Si_O_Si_bridges": 41, "oxygens_on_one_Si": 14, "O_O_bonds": 0}, "structure_from_the_learned_potentials": {"cell_angstrom": [10.5, 10.5, 30.0], "elements": "Si Si O O Si O Si O Si Si O O O O O O Si O O Si O O Si O O O O O Si O O O O Si O O Si Si O O Si O Si Si O O Si Si O O O O O O Si O O O O O O O Si O O Si O Si Si O O Si O O O O O O Hf O Hf O O O Hf O O O O O O O Hf O O Hf O O O Hf O Hf Hf Hf Hf O Hf O Hf Hf O Hf O O O O O Hf O O Hf Hf O O Hf Hf O O O O O O O O O Hf Hf O O O Hf O Hf Hf O La O O O La O O O O B B La O O La La La O O", "tags": "01010000111000011101111001001111111001100001110001010110001110011110111022211112211121111122122211112122122121122121211221212111121112221121111211111111111111111111", "positions_angstrom": [[4.026, 0.804, 6.312], [8.74, 4.607, 10.457], [7.85, 9.579, 5.466], [7.936, 5.946, 10.018], [6.425, 9.243, 6.223], [7.815, 1.216, 8.68], [9.622, 6.257, 6.141], [5.628, 2.714, 8.959], [4.76, 7.981, 11.133], [2.855, 2.315, 11.155], [10.165, 2.694, 14.167], [0.784, 2.546, 5.621], [5.471, 4.987, 5.672], [0.204, 5.222, 5.44], [9.85, 6.064, 7.76], [5.771, 7.604, 9.89], [6.93, 2.099, 9.692], [1.995, 9.457, 9.149], [6.724, 6.075, 7.733], [6.482, 6.244, 9.339], [10.222, 4.493, 9.817], [3.48, 3.592, 10.357], [1.217, 2.378, 13.819], [9.876, 7.841, 5.794], [8.093, 5.905, 5.631], [4.029, 1.437, 11.828], [2.8, 4.302, 5.56], [1.184, 4.244, 7.634], [9.525, 8.958, 11.142], [6.464, 1.129, 10.865], [1.519, 6.509, 9.108], [2.098, 1.521, 9.926], [8.881, 7.954, 12.224], [4.623, 3.947, 9.264], [5.48, 5.121, 9.93], [3.598, 0.368, 7.845], [8.024, 10.09, 8.589], [1.773, 7.997, 9.839], [3.124, 7.748, 10.797], [4.524, 2.376, 6.156], [1.084, 0.961, 5.924], [5.212, 10.276, 5.839], [9.383, 9.387, 6.036], [5.407, 0.546, 11.952], [9.124, 4.704, 12.015], [3.459, 0.658, 17.292], [1.238, 4.073, 6.022], [2.177, 0.593, 8.634], [4.113, 4.438, 7.813], [5.414, 7.371, 16.068], [6.049, 7.687, 5.825], [1.012, 8.583, 13.508], [2.629, 0.649, 5.443], [4.966, 9.548, 11.488], [6.324, 8.686, 16.158], [6.734, 9.429, 7.826], [9.28, 9.691, 7.641], [1.032, 0.646, 7.512], [7.875, 3.297, 10.187], [1.8, 2.742, 12.313], [10.108, 10.289, 11.955], [10.432, 10.447, 5.342], [4.257, 4.004, 6.255], [8.45, 9.454, 10.029], [0.255, 4.976, 18.24], [0.317, 10.045, 13.4], [1.408, 0.695, 13.86], [0.467, 5.274, 8.654], [4.987, 0.969, 16.807], [0.356, 8.149, 10.64], [7.374, 8.518, 14.941], [6.55, 6.152, 6.138], [5.445, 9.821, 23.846], [7.911, 8.402, 22.503], [2.896, 9.945, 23.959], [8.766, 5.37, 14.122], [6.076, 1.268, 17.936], [0.23, 1.225, 22.0], [9.102, 8.882, 16.122], [10.418, 9.972, 24.002], [9.747, 1.398, 23.649], [4.271, 5.117, 14.67], [0.156, 8.272, 21.913], [9.28, 2.907, 17.477], [9.514, 4.735, 23.516], [1.715, 3.104, 20.178], [8.561, 0.321, 16.738], [5.186, 8.157, 18.746], [5.104, 3.242, 19.93], [0.111, 4.777, 21.857], [3.007, 6.602, 23.886], [7.935, 4.55, 22.332], [2.465, 1.507, 19.09], [0.51, 3.061, 23.795], [8.38, 6.428, 23.977], [6.667, 10.006, 22.276], [8.042, 2.075, 19.824], [0.797, 0.965, 18.199], [5.336, 5.122, 21.835], [3.652, 3.84, 16.095], [5.475, 1.346, 22.04], [3.814, 8.978, 19.998], [4.15, 8.284, 23.397], [1.84, 3.057, 22.27], [0.4, 8.342, 19.443], [2.663, 8.311, 21.983], [1.552, 10.008, 22.352], [4.972, 2.262, 15.826], [4.202, 1.098, 23.65], [9.255, 1.137, 18.398], [6.895, 6.634, 20.452], [9.572, 8.077, 23.554], [0.32, 6.488, 23.858], [5.122, 8.519, 21.632], [2.74, 4.849, 22.042], [6.745, 10.042, 20.283], [5.728, 1.788, 24.658], [5.467, 5.137, 19.757], [1.732, 9.88, 20.27], [8.598, 3.008, 24.358], [6.876, 6.376, 22.459], [2.058, 4.848, 18.986], [7.986, 0.918, 22.928], [2.914, 3.153, 17.975], [4.27, 4.985, 23.551], [7.588, 8.351, 19.418], [5.529, 10.091, 16.075], [4.132, 0.419, 19.786], [3.741, 5.991, 19.348], [3.426, 3.062, 23.72], [1.122, 5.75, 13.377], [2.583, 8.345, 18.432], [1.327, 6.564, 20.181], [5.498, 6.814, 23.833], [2.68, 1.193, 22.128], [1.633, 6.512, 22.288], [6.087, 1.538, 19.879], [0.132, 8.762, 17.445], [5.958, 4.341, 24.337], [5.199, 4.973, 17.399], [10.072, 6.872, 13.462], [9.217, 7.134, 19.436], [3.852, 7.065, 17.413], [6.787, 2.855, 23.418], [5.026, 7.094, 12.467], [7.755, 1.502, 14.638], [7.429, 8.485, 17.402], [7.476, 3.529, 13.414], [6.153, 0.64, 13.359], [9.157, 4.656, 19.812], [9.702, 10.109, 14.584], [2.096, 3.052, 15.022], [9.218, 9.682, 19.466], [2.954, 7.994, 15.795], [8.481, 4.376, 13.184], [6.598, 4.834, 17.307], [6.372, 5.986, 14.293], [2.602, 5.476, 17.009], [9.934, 7.212, 15.383], [10.049, 4.42, 16.077], [2.946, 6.908, 13.711], [1.854, 9.82, 16.322], [7.166, 4.827, 18.569], [7.314, 4.804, 16.183]]}, "structure_after_r2SCAN": {"cell_angstrom": [10.5, 10.5, 30.0], "elements": "Si Si O O Si O Si O Si Si O O O O O O Si O O Si O O Si O O O O O Si O O O O Si O O Si Si O O Si O Si Si O O Si Si O O O O O O Si O O O O O O O Si O O Si O Si Si O O Si O O O O O O Hf O Hf O O O Hf O O O O O O O Hf O O Hf O O O Hf O Hf Hf Hf Hf O Hf O Hf Hf O Hf O O O O O Hf O O Hf Hf O O Hf Hf O O O O O O O O O Hf Hf O O O Hf O Hf Hf O La O O O La O O O O B B La O O La La La O O", "tags": "01010000111000011101111001001111111001100001110001010110001110011110111022211112211121111122122211112122122121122121211221212111121112221121111211111111111111111111", "positions_angstrom": [[4.026, 0.804, 6.312], [8.708, 4.662, 10.447], [7.85, 9.579, 5.466], [7.903, 5.988, 9.988], [6.425, 9.243, 6.223], [7.815, 1.216, 8.68], [9.622, 6.257, 6.141], [5.628, 2.714, 8.959], [4.684, 8.011, 11.125], [2.838, 2.315, 11.136], [9.919, 2.681, 13.824], [0.784, 2.546, 5.621], [5.471, 4.987, 5.672], [0.204, 5.222, 5.44], [9.85, 6.064, 7.76], [5.683, 7.606, 9.872], [6.935, 2.106, 9.706], [1.958, 9.469, 9.135], [6.724, 6.075, 7.733], [6.44, 6.268, 9.33], [10.207, 4.543, 9.844], [3.462, 3.6, 10.346], [0.987, 2.351, 13.667], [9.876, 7.841, 5.794], [8.093, 5.905, 5.631], [4.002, 1.444, 11.81], [2.8, 4.302, 5.56], [1.184, 4.244, 7.634], [9.414, 8.909, 11.102], [6.459, 1.154, 10.889], [1.507, 6.516, 9.1], [2.082, 1.531, 9.907], [8.743, 7.901, 12.151], [4.62, 3.942, 9.266], [5.472, 5.121, 9.927], [3.598, 0.368, 7.845], [8.024, 10.09, 8.589], [1.71, 8.016, 9.821], [3.041, 7.799, 10.8], [4.524, 2.376, 6.156], [1.084, 0.961, 5.924], [5.212, 10.276, 5.839], [9.383, 9.387, 6.036], [5.387, 0.562, 11.973], [9.021, 4.869, 12.026], [2.957, 0.637, 17.24], [1.238, 4.073, 6.022], [2.177, 0.593, 8.634], [4.113, 4.438, 7.813], [4.893, 7.3, 15.984], [6.049, 7.687, 5.825], [0.752, 8.542, 13.439], [2.629, 0.649, 5.443], [4.943, 9.567, 11.469], [5.815, 8.612, 16.03], [6.734, 9.429, 7.826], [9.28, 9.691, 7.641], [1.032, 0.646, 7.512], [7.891, 3.32, 10.175], [1.748, 2.734, 12.262], [9.91, 10.27, 11.903], [10.432, 10.447, 5.342], [4.257, 4.004, 6.255], [8.346, 9.391, 9.996], [-0.307, 4.732, 18.214], [0.079, 10.013, 13.35], [1.178, 0.675, 13.775], [0.467, 5.274, 8.654], [4.473, 0.894, 16.679], [0.267, 8.155, 10.578], [6.889, 8.384, 14.833], [6.55, 6.152, 6.138], [4.874, 9.953, 23.771], [7.339, 8.534, 22.429], [2.324, 10.077, 23.884], [8.573, 5.244, 14.197], [5.537, 1.225, 17.826], [-0.343, 1.359, 21.93], [8.601, 8.839, 15.957], [9.847, 10.105, 23.927], [9.175, 1.53, 23.574], [3.87, 5.092, 14.612], [-0.411, 8.384, 21.84], [8.87, 2.667, 16.649], [8.942, 4.868, 23.442], [1.256, 3.146, 20.118], [7.973, 0.222, 16.568], [4.645, 8.207, 18.682], [4.766, 3.38, 19.863], [-0.44, 4.909, 21.801], [2.435, 6.734, 23.812], [7.363, 4.682, 22.258], [1.946, 1.536, 19.008], [-0.061, 3.193, 23.721], [7.808, 6.56, 23.902], [6.095, 10.138, 22.201], [7.574, 2.182, 19.447], [0.295, 1.032, 18.043], [4.762, 5.281, 21.747], [3.279, 3.839, 16.045], [4.903, 1.478, 21.966], [3.291, 9.074, 19.913], [3.578, 8.417, 23.323], [1.268, 3.189, 22.195], [-0.102, 8.487, 19.31], [2.091, 8.444, 21.908], [0.98, 10.14, 22.278], [4.42, 2.202, 15.728], [3.63, 1.23, 23.575], [8.757, 1.224, 18.082], [6.42, 6.754, 20.374], [9.0, 8.209, 23.479], [-0.252, 6.62, 23.783], [4.567, 8.643, 21.559], [2.169, 4.982, 21.968], [6.246, 10.164, 20.21], [5.156, 1.921, 24.583], [4.974, 5.288, 19.662], [1.193, 10.02, 20.174], [8.026, 3.14, 24.283], [6.304, 6.509, 22.385], [1.535, 4.858, 18.938], [7.414, 1.05, 22.854], [2.426, 3.182, 17.906], [3.698, 5.118, 23.477], [7.06, 8.504, 19.285], [4.962, 9.988, 15.978], [3.634, 0.508, 19.727], [3.187, 6.041, 19.298], [2.854, 3.194, 23.646], [0.922, 5.706, 13.556], [2.037, 8.406, 18.381], [0.704, 6.61, 20.055], [4.927, 6.946, 23.759], [2.108, 1.326, 22.054], [1.062, 6.644, 22.214], [5.635, 1.629, 19.724], [-0.394, 8.782, 17.33], [5.386, 4.473, 24.263], [4.621, 4.989, 17.401], [9.827, 6.765, 13.413], [8.699, 7.311, 19.332], [3.303, 7.092, 17.344], [6.216, 2.987, 23.344], [4.877, 7.093, 12.444], [7.694, 1.724, 14.65], [6.911, 8.443, 17.285], [7.185, 3.67, 13.148], [6.067, 0.662, 13.399], [8.626, 5.04, 19.805], [9.501, 10.095, 14.578], [1.685, 3.05, 14.979], [8.69, 9.825, 19.255], [2.454, 8.002, 15.75], [8.282, 4.417, 13.121], [6.02, 4.826, 17.22], [6.064, 5.836, 14.208], [2.017, 5.478, 16.942], [9.548, 7.228, 15.278], [10.164, 4.383, 15.905], [2.728, 6.983, 13.662], [1.341, 9.85, 16.228], [6.674, 5.027, 18.42], [6.585, 4.563, 16.048]]}, "run_times": ["melt and quench of 2 cells with the learned potential PET-MAD, 64 runs (164 atoms): 2,073 to 5,187 s each on 4 vCPUs (AMD EPYC, Intel Xeon).", "r²SCAN relaxation, 127 runs (164 atoms): 141 to 1,256 s each on 16 vCPUs (AMD EPYC, Intel Xeon).", "HSE06 single point, 4 runs (164 atoms): 614 to 1,033 s each on 16 vCPUs (Intel Xeon)."]}